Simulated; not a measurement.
{"formula": "Sc9HfIn2", "space_group": "P4/mmm", "property": "magnetic moments under pressure", "method": {"name": "r²SCAN, from cells of slightly less and more volume with the shape and atoms relaxed, at 0 K", "program": "dft", "known_error": "In our tests of r²SCAN on three strongly magnetic metals, the net moment's fall with pressure was within 12% of the measured one in two of them, but three times too small in YFe₂, and in 29 crystals whose d ln m/d ln V was 1 or more, another meta-GGA found no magnetic order in half, and typically differed by a factor of two in the rest."}, "notes": ["The values leave out spin–orbit coupling.", "The remaining notes are on the crystal's structure and ground state.", "r²SCAN can give a metal moments that are too large, or that the real one lacks, and can choose the wrong order."], "structure": {"cell": {"a": 4.545, "c": 13.637}, "sites": [["Sc", "1a", 0, 0, 0], ["Sc", "2e", 0, 0.5, 0.5], ["Sc", "2g", 0, 0, 0.3381], ["Sc", "4i", 0, 0.5, 0.1666], ["Hf", "1c", 0.5, 0.5, 0], ["In", "2h", 0.5, 0.5, 0.3347]], "relaxed_in": "r²SCAN", "starting_structure": "a calculated one from the Alexandria database"}, "values": {"log_moment_slope_with_log_volume": 0.88, "hydrostatic_bulk_modulus_GPa": 64.9}, "ground_state": {"method": "r²SCAN", "program": "dft", "energy_above_hull_meV_per_atom": 52, "magnetic_order": "ferromagnetic"}, "notes_on_the_results": {"notes": ["With 2% less and more volume (steps of 0.02 in ln V), and the shape and atoms relaxed, in the same magnetic order, the pressure changes by +1.34 and −1.25 GPa, which is a bulk modulus of 64.9 GPa. Each 1% of volume changes a by 0.33% and c by 0.34%.", "The integral of the spin density's size, which is 0.40 μB per atom, changes by −1.96% when squeezed and by +1.55% when stretched, so d ln m/d ln V is 0.88. The net moment changes by −0.052 and +0.034 μB per formula unit."]}, "run_times": {"this_property": ["r²SCAN relaxation in a fixed cell, 7 runs (12 atoms, 324 k-points, spin-polarised): from 26 s (1 step) to 58 s (3 steps) on 16 vCPUs (AMD EPYC), summing to 4.4 min."]}}